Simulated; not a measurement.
{"material": "amorphous SiO₂/largely crystalline HfO₂ with an oxide layer of 75% Cs and 25% Pb", "family": "dipole layers between amorphous silica and largely crystalline hafnia", "design": {"dopant": "Cs", "codopant": "Pb", "share": 25}, "added_cations_1e14_per_cm2": {"Cs": 5.44, "Pb": 1.81}, "method": "Learned potentials made this structure. NEP89 quenched the two films, and PET-MAD relaxed them, and then, with every mass set to 25 u, melted the middle of the stack at 5000 K, held it at 3200 K for 4.5 ps, cooled it to 1400 K in 9 ps and then to 100 K, and relaxed it. r²SCAN at 500 eV (PAW, Γ point, dipole correction) then relaxed it for up to 12 steps, towards 0.12 eV/Å. Atoms tagged 0 stayed where the potentials put them, and those tagged 2 moved as one body. The undoped stacks' and crystalline oxides' values were calculated beforehand in the DFT code, with the same PAW files. A threshold shift is the vacuum step of a blank, which is the same stack with a layer of HfO₂, less this stack's.", "check_against_measurements": "This method missed its check: for six elements, differences between mean shifts were 0.32 V off, where 0.25 was allowed and predicting no change gives 0.44. That supports a large change's direction, and not its size. The other quantities are unchecked. No measured shift was compared for Cs. No measured shift was compared for Pb.", "limits": "There is no silicon channel, gate metal or fixed charge, and the layer was put at the interface by hand. The potentials have no explicit long-range electrostatics. PET-MAD's energies favour large dipoles more than r²SCAN's do, so it probably exaggerates differences between layers. The slab's free faces can set its gap. The melt's height is fixed by an assumed volume for each oxide, which the added thickness mostly repeats.", "note": "This is one small glass. Its step scatters from glass to glass by 0.6 to 1.2 V, depending on the layer, so only the mean of many is a prediction. A state's shares are as the DFT code divides it among the atoms, and another division would give other shares.", "zero_of_the_shifts": "The blank only adds HfO₂ to HfO₂, which should shift nothing, yet its vacuum step lies 0.26 ± 0.05 V from that of the stack with no layer, for an unknown cause. So the zero of these shifts is unsure by about that much, and those from the blank were mostly more negative than the measured ones.", "threshold_shift_of_all_cells_V": {"mean": -2.036, "standard_error": 0.105, "cells": 127, "mean_from_the_stack_with_no_layer": -1.767}, "r2SCAN": {"vacuum_step_hafnia_less_silica_eV": 1.038, "slab_gap_eV": 2.161, "highest_filled_state_shares": {"O": 0.78, "Si": 0.0, "Hf": 0.03, "Cs": 0.02, "Pb": 0.17}, "lowest_empty_state_shares": {"O": 0.64, "Si": 0.23, "Hf": 0.0, "Cs": 0.12, "Pb": 0.01}, "threshold_shift_V": -2.895, "largest_force_left_eV_per_angstrom": 0.1, "dopants": {"Cs": {"effective_coordination_number": 5.09, "oxygen_bond_angstrom": 3.075, "share_of_its_oxygens_on_Si": 0.5, "share_of_its_oxygens_on_Hf": 0.5}, "Pb": {"effective_coordination_number": 3.91, "oxygen_bond_angstrom": 2.36, "share_of_its_oxygens_on_Si": 0.0, "share_of_its_oxygens_on_Hf": 1.0}}, "Si_O_Si_bridges": 47, "oxygens_on_one_Si": 2, "O_O_bonds": 0}, "structure_from_the_learned_potentials": {"cell_angstrom": [10.5, 10.5, 30.0], "elements": "O O Si O Si O O O O O Si Si O O O O O O O Si O O Si O O O O O Si O O O O Si O Si O Si O O Si O O O Si O O O Si O Si Si Si Si Si O O O O O O O O O Si Si Si Si O Si O Si Hf O O O Hf Hf O O O O O O Hf Hf O O O O O O O O O O O O O O O Hf Hf O O Hf Hf O O Hf Hf O O O Hf O O Hf Hf Hf O Hf O O O O O Hf O O Hf Hf O Hf O O O O Hf Hf O O Hf Hf Cs O Cs Cs O Cs O Pb O Pb Cs O Cs", "tags": "0001001101111000001110110011010100000101011001001011111111001111100000001122122121212221211112212222221121111222212211221121211222112111121211121111111111111", "positions_angstrom": [[3.497, 2.172, 6.103], [4.709, 10.22, 8.43], [0.591, 2.062, 8.465], [7.504, 2.583, 9.172], [2.102, 1.363, 6.113], [1.678, 7.81, 5.005], [0.631, 2.13, 10.09], [3.238, 3.678, 11.128], [9.574, 1.588, 8.121], [8.612, 0.398, 10.288], [6.958, 4.033, 9.561], [9.492, 5.213, 11.168], [5.746, 3.886, 10.583], [1.025, 2.388, 5.447], [9.637, 4.157, 6.196], [4.038, 8.484, 5.657], [7.383, 0.137, 8.072], [5.687, 0.768, 6.263], [4.738, 8.321, 10.607], [4.526, 4.708, 11.312], [10.342, 6.007, 10.039], [10.448, 8.305, 8.738], [4.615, 1.012, 9.386], [8.15, 4.704, 10.455], [1.365, 6.654, 7.385], [8.922, 6.267, 7.816], [8.306, 7.671, 10.092], [2.346, 7.82, 9.662], [2.509, 8.99, 5.763], [6.655, 7.564, 12.246], [2.26, 10.498, 5.238], [3.277, 1.154, 10.316], [4.19, 7.248, 8.034], [8.236, 1.189, 8.94], [9.948, 6.637, 5.47], [6.011, 10.142, 7.404], [7.526, 5.428, 5.776], [3.919, 7.316, 9.632], [5.747, 3.474, 6.178], [3.96, 7.782, 13.171], [4.978, 2.168, 6.717], [9.071, 6.423, 12.25], [10.295, 3.944, 11.855], [4.911, 2.234, 8.36], [9.001, 5.64, 6.324], [5.426, 9.802, 12.645], [5.216, 6.1, 6.138], [1.629, 1.094, 7.661], [0.349, 2.392, 11.662], [0.963, 3.523, 7.824], [5.12, 8.235, 12.228], [9.465, 7.06, 9.105], [5.736, 0.753, 12.083], [3.224, 2.172, 11.617], [8.162, 7.74, 11.72], [4.079, 5.861, 10.249], [4.775, 5.018, 12.807], [1.783, 2.029, 12.389], [6.573, 4.87, 8.23], [2.074, 9.091, 7.316], [7.284, 1.049, 12.551], [5.806, 0.86, 10.475], [9.872, 1.256, 12.324], [4.502, 1.732, 12.566], [8.601, 0.335, 11.881], [6.244, 4.941, 6.623], [4.938, 7.596, 6.665], [1.471, 7.997, 8.311], [6.199, 8.6, 6.938], [1.042, 6.544, 5.786], [1.518, 5.007, 5.503], [0.704, 3.779, 6.222], [9.916, 9.171, 20.877], [3.161, 2.278, 19.849], [6.369, 6.51, 23.18], [9.869, 3.987, 22.99], [6.643, 3.943, 20.982], [8.119, 5.395, 23.472], [8.115, 9.274, 24.926], [8.032, 10.4, 21.373], [6.369, 3.986, 22.988], [8.166, 5.234, 21.435], [2.869, 6.51, 23.182], [1.006, 8.063, 20.453], [4.618, 5.396, 23.472], [1.117, 0.148, 23.458], [8.122, 6.835, 24.992], [0.535, 2.143, 17.948], [9.868, 1.267, 23.172], [4.63, 10.327, 21.097], [6.071, 7.597, 18.991], [6.435, 10.318, 19.18], [4.601, 7.71, 21.046], [4.616, 9.275, 24.93], [4.619, 6.834, 24.995], [9.789, 4.878, 19.017], [6.366, 9.238, 22.976], [4.617, 4.021, 24.941], [9.869, 6.513, 23.17], [4.616, 1.579, 24.987], [9.869, 9.241, 22.974], [6.369, 7.985, 24.562], [4.573, 6.2, 19.326], [3.287, 7.683, 18.874], [2.869, 9.236, 22.976], [6.322, 8.857, 20.681], [9.877, 4.183, 20.856], [2.824, 10.369, 19.025], [4.639, 4.837, 21.138], [1.118, 5.395, 23.471], [9.869, 7.983, 24.557], [1.119, 4.021, 24.943], [1.118, 1.579, 24.989], [9.805, 0.118, 19.393], [2.869, 7.984, 24.563], [2.868, 1.262, 23.17], [9.612, 2.636, 15.341], [6.313, 3.595, 17.799], [9.869, 2.729, 24.57], [6.368, 2.728, 24.568], [7.718, 4.458, 16.711], [1.239, 1.206, 19.541], [8.117, 4.021, 24.944], [8.1, 2.245, 18.016], [2.867, 3.986, 22.987], [4.874, 5.029, 17.615], [1.08, 5.215, 21.41], [4.617, 0.146, 23.456], [1.114, 6.834, 24.992], [6.368, 1.262, 23.174], [7.974, 1.14, 19.666], [2.636, 3.966, 20.839], [8.118, 1.579, 24.99], [2.908, 8.846, 20.541], [1.158, 10.491, 21.303], [0.86, 2.771, 20.747], [8.295, 8.031, 20.414], [1.117, 9.274, 24.929], [9.664, 3.534, 16.996], [8.118, 0.149, 23.457], [6.044, 2.392, 19.866], [0.562, 4.92, 16.495], [4.623, 0.997, 19.249], [2.868, 2.728, 24.566], [4.738, 8.541, 16.432], [5.103, 1.901, 17.497], [7.356, 4.06, 13.91], [9.435, 0.058, 16.203], [6.714, 4.981, 19.308], [1.667, 9.293, 12.114], [8.752, 9.222, 12.258], [1.054, 6.298, 18.227], [8.375, 2.725, 20.866], [8.081, 6.666, 18.489], [2.783, 3.038, 16.355], [2.707, 5.099, 19.254], [2.093, 5.615, 13.828]]}, "structure_after_r2SCAN": {"cell_angstrom": [10.5, 10.5, 30.0], "elements": "O O Si O Si O O O O O Si Si O O O O O O O Si O O Si O O O O O Si O O O O Si O Si O Si O O Si O O O Si O O O Si O Si Si Si Si Si O O O O O O O O O Si Si Si Si O Si O Si Hf O O O Hf Hf O O O O O O Hf Hf O O O O O O O O O O O O O O O Hf Hf O O Hf Hf O O Hf Hf O O O Hf O O Hf Hf Hf O Hf O O O O O Hf O O Hf Hf O Hf O O O O Hf Hf O O Hf Hf Cs O Cs Cs O Cs O Pb O Pb Cs O Cs", "tags": "0001001101111000001110110011010100000101011001001011111111001111100000001122122121212221211112212222221121111222212211221121211222112111121211121111111111111", "positions_angstrom": [[3.497, 2.172, 6.103], [4.709, 10.22, 8.43], [0.591, 2.062, 8.465], [7.506, 2.586, 9.151], [2.102, 1.363, 6.113], [1.678, 7.81, 5.005], [0.628, 2.111, 10.085], [3.251, 3.732, 11.254], [9.574, 1.588, 8.121], [8.608, 0.416, 10.292], [6.935, 4.02, 9.564], [9.466, 5.203, 11.143], [5.693, 3.842, 10.531], [1.025, 2.388, 5.447], [9.637, 4.157, 6.196], [4.038, 8.484, 5.657], [7.383, 0.137, 8.072], [5.687, 0.768, 6.263], [4.833, 8.358, 10.489], [4.576, 4.728, 11.362], [10.324, 5.984, 10.008], [10.448, 8.305, 8.738], [4.626, 1.016, 9.397], [8.104, 4.722, 10.447], [1.365, 6.654, 7.385], [8.922, 6.267, 7.816], [8.295, 7.681, 10.062], [2.355, 7.816, 9.656], [2.509, 8.99, 5.763], [6.65, 7.566, 12.201], [2.26, 10.498, 5.238], [3.293, 1.223, 10.303], [4.19, 7.248, 8.034], [8.236, 1.189, 8.94], [9.948, 6.637, 5.47], [6.011, 10.142, 7.404], [7.526, 5.428, 5.776], [3.935, 7.32, 9.639], [5.747, 3.474, 6.178], [3.88, 7.708, 12.91], [4.978, 2.168, 6.717], [9.064, 6.427, 12.205], [10.246, 3.91, 11.789], [4.911, 2.234, 8.36], [9.001, 5.64, 6.324], [5.402, 9.779, 12.628], [5.216, 6.1, 6.138], [1.629, 1.094, 7.661], [0.348, 2.374, 11.669], [0.963, 3.523, 7.824], [5.12, 8.226, 12.134], [9.461, 7.063, 9.107], [5.73, 0.735, 12.094], [3.235, 2.195, 11.643], [8.154, 7.738, 11.696], [4.118, 5.882, 10.289], [4.988, 5.011, 12.824], [1.782, 1.998, 12.365], [6.573, 4.87, 8.23], [2.074, 9.091, 7.316], [7.279, 1.023, 12.566], [5.813, 0.847, 10.482], [9.864, 1.244, 12.34], [4.507, 1.72, 12.575], [8.596, 0.323, 11.885], [6.244, 4.941, 6.623], [4.938, 7.596, 6.665], [1.471, 7.997, 8.311], [6.199, 8.6, 6.938], [1.042, 6.544, 5.786], [1.518, 5.007, 5.503], [0.704, 3.779, 6.222], [11.04, 10.003, 20.692], [4.282, 3.122, 19.655], [7.49, 7.334, 22.987], [10.99, 4.811, 22.798], [7.771, 4.785, 20.802], [9.239, 6.218, 23.28], [9.235, 10.098, 24.733], [9.148, 11.209, 21.169], [7.49, 4.809, 22.796], [9.285, 6.066, 21.241], [3.989, 7.333, 22.989], [2.121, 8.888, 20.274], [5.739, 6.219, 23.279], [2.238, 0.971, 23.265], [9.242, 7.659, 24.8], [1.678, 2.943, 17.71], [10.988, 2.09, 22.979], [5.754, 11.171, 20.911], [7.173, 8.438, 18.801], [7.542, 11.153, 18.997], [5.722, 8.551, 20.872], [5.737, 10.098, 24.737], [5.739, 7.658, 24.802], [10.874, 5.687, 18.819], [7.486, 10.062, 22.784], [5.737, 4.845, 24.748], [10.989, 7.336, 22.978], [5.737, 2.403, 24.794], [10.989, 10.065, 22.782], [7.49, 8.808, 24.37], [5.687, 7.033, 19.155], [4.388, 8.51, 18.719], [3.989, 10.059, 22.783], [7.444, 9.692, 20.505], [10.992, 5.017, 20.671], [3.972, 11.198, 18.83], [5.753, 5.672, 20.922], [2.238, 6.219, 23.278], [10.989, 8.806, 24.364], [2.24, 4.845, 24.75], [2.238, 2.402, 24.796], [10.937, 0.962, 19.206], [3.989, 8.808, 24.37], [3.988, 2.086, 22.978], [10.775, 3.459, 15.086], [7.429, 4.404, 17.663], [10.989, 3.552, 24.377], [7.488, 3.551, 24.376], [8.804, 5.189, 16.484], [2.377, 2.048, 19.337], [9.238, 4.844, 24.752], [9.238, 3.006, 17.804], [3.987, 4.809, 22.794], [6.016, 5.838, 17.452], [2.194, 6.047, 21.203], [5.737, 0.97, 23.264], [2.234, 7.658, 24.8], [7.488, 2.086, 22.981], [9.097, 1.961, 19.487], [3.745, 4.805, 20.652], [9.238, 2.403, 24.798], [4.016, 9.693, 20.39], [2.3, 11.314, 21.088], [1.974, 3.61, 20.515], [9.428, 8.86, 20.181], [2.237, 10.097, 24.736], [10.746, 4.316, 16.794], [9.238, 0.972, 23.264], [7.17, 3.236, 19.662], [1.569, 5.759, 16.354], [5.743, 1.844, 19.088], [3.989, 3.552, 24.374], [5.738, 9.656, 16.505], [6.224, 2.717, 17.294], [7.591, 4.153, 14.062], [10.777, 0.875, 16.138], [7.857, 5.824, 19.127], [1.65, 9.241, 12.28], [8.75, 9.213, 12.23], [2.145, 7.146, 18.11], [9.49, 3.558, 20.657], [9.181, 7.492, 18.287], [3.977, 4.148, 16.205], [3.807, 5.927, 19.046], [1.826, 5.568, 13.632]]}, "run_times": ["melt and quench of 2 cells with the learned potential PET-MAD, 64 runs (157 atoms): 2,016 to 4,639 s each on 4 vCPUs (AMD EPYC, Intel Xeon).", "r²SCAN relaxation, 127 runs (157 atoms): 111 to 1,214 s each on 16 vCPUs (AMD EPYC, Intel Xeon).", "HSE06 single point, 4 runs (157 atoms): 427 to 659 s each on 16 vCPUs (AMD EPYC)."]}